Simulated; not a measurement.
{"formula": "In2MoO4(TeO3)2", "space_group": "P2_1/c", "property": "point defect", "of": {"defect": "In vacancy", "site": ["In", "4e", 0.1811, 0.7408, 0.1252]}, "method": {"name": "r²SCAN+rVV10 supercell at one k-point, searched from several starting structures in PBEsol, corrected for its size, and set against HSE06's band edges", "program": "VASP 6.6.1, with our DFT code for the band edges and the permittivity, and pydefect 0.10.1 for the correction", "known_error": "This sort of defect wasn't checked systematically, but donors' levels deeper than 0.1 eV were 0.4 eV from measured ones on average, and anion vacancies' 0.6 eV; formation energies were 0.5 eV off for Schottky and Frenkel pairs, nearly all in halides, and a like calculation of neutral oxygen vacancies was 0.8 eV off."}, "notes": ["Charges from +1 to −3 were calculated, in a supercell of 120 atoms whose images lie 10.7 Å apart. There, at one mean-value k-point, away from Γ, VASP relaxed 53 defect structures with PBEsol, and then, with r²SCAN+rVV10, the best at each charge that the defect held. A relaxation stops, often at its first step in the second functional, once it is predicted to gain under 4 meV more in the first or 8 meV in the second, and that gain is counted. One that runs out of steps may have up to 50 meV left. The size correction (after Kumagai and Oba) uses a static permittivity of 11.9 to 19.5 by axis. Of two sites it is on the one that is lowest at a charge of −3, by 0.38 eV in PBEsol. Its other charges were started only there, and on another site its levels may differ.", "Only the nearest neighbours are listed, so longer bonds may be left out. In such a compound of Mo, HSE06's gap may be too wide as well as too narrow, and the levels' depths err with it. The edges' error also passes into the formation energies of charged states, and of those with a shallow or localised carrier.", "The remaining notes are on the crystal's structure and ground state.", "In a wide-gap oxide of Ti, V, Nb, Ta, Mo or W, the gap in r²SCAN+rVV10 is typically 0 to 15% below the measured edge of absorption, by our tests."], "caution": "Some of these results are doubtful; see the notes after them.", "structure": {"cell": {"a": 11.97, "b": 5.341, "c": 16.88, "beta": 131.83}, "sites": [["In", "4e", 0.0312, 0.2079, 0.1863], ["In", "4e", 0.1811, 0.7408, 0.1252], ["Mo", "4e", 0.3305, 0.7302, 0.3924], ["Te", "4e", 0.1879, 0.1945, 0.4657], ["Te", "4e", 0.3923, 0.2346, 0.7649], ["O", "4e", 0.0163, 0.1044, 0.9153], ["O", "4e", 0.0824, 0.0486, 0.3256], ["O", "4e", 0.1023, 0.5926, 0.9791], ["O", "4e", 0.189, 0.5306, 0.3732], ["O", "4e", 0.2067, 0.0759, 0.7186], ["O", "4e", 0.2549, 0.5687, 0.779], ["O", "4e", 0.2757, 0.0847, 0.134], ["O", "4e", 0.393, 0.5825, 0.9989], ["O", "4e", 0.3973, 0.5571, 0.2021], ["O", "4e", 0.48, 0.5783, 0.418]], "relaxed_in": "r²SCAN+rVV10", "starting_structure": "a measured one from the Crystallography Open Database"}, "values": {"host_band_gap_eV": 3.92, "stable_charges": [1, -1, -3], "transition_levels": [{"charges": "+1/-1", "above_valence_band_eV": 1.71, "below_conduction_band_eV": 2.21}, {"charges": "-1/-3", "above_valence_band_eV": 1.83, "below_conduction_band_eV": 2.09}], "formation_energy_with_fermi_level_at_valence_band_top_eV": {"+1": 1.73, "0": 4.13, "-1": 5.14, "-3": 8.8}, "formation_energy_with_fermi_level_in_mid_gap_eV": 2.93, "growth_for_these_energies": {"favours_the_defect": "most", "chemical_potentials_from_elements_at_0_K_eV": {"In": -2.95}, "in_equilibrium_with": ["solid In₂TeO₆ from the Materials Project", "solid MoO₃ from the Materials Project", "solid MoTe₂O₇ from the Materials Project"]}, "opposite_growth": {"chemical_potentials_from_elements_at_0_K_eV": {"In": -2.05}, "in_equilibrium_with": ["elemental Te", "solid Mo₄O₁₁ from OQMD", "solid In₂O₃ from the Materials Project"], "adds_to_formation_energy_eV": 0.9}}, "ground_state": {"method": "r²SCAN+rVV10", "program": "our DFT code", "energy_above_hull_meV_per_atom": 0, "magnetic_order": "none"}, "notes_on_the_results": {"notes": ["Aligned by the mean electrostatic potential, HSE06's valence-band top lies 0.54 eV below r²SCAN+rVV10's, and its conduction-band bottom 0.32 eV above r²SCAN+rVV10's, whose gap is 3.06 eV with the supercell's settings. These values leave out spin–orbit coupling, which hardly changes the ground state's gap. Unless it is said below, a deep level stays put while those edges move, so its depth changes by that edge's shift.", "The level (+1/−1) takes more than one electron at once (negative U), and there the charge 0 lies 0.69 eV higher. The level (−1/−3) takes more than one electron at once (negative U), and there the charge −2 lies 0.52 eV higher with its hole self-trapped (and its self-interaction taken out).", "At a charge of −3, its 6 nearest O (at first 2.11 to 2.34 Å away) move by up to 0.3 Å outwards. At a charge of −1, one O atom nearby moves 1.0 Å towards the site, and then has 1 Te at 1.90 Å and 1 Mo at 2.13 Å, while 6 other O atoms move 0.5 to 0.7 Å. At a charge of +1, one O atom nearby moves 1.2 Å towards the site, and then has 1 Te at 1.90 Å and 2 Mo at 2.31 to 2.36 Å, while 8 other O atoms move 0.6 to 1.1 Å.", "At a charge of 0 at least one starting structure didn't settle, or rearranged the whole cell, and is left out. At a charge of −1 or above, the vacancy's holes can bond the anions around it in many ways. So further starting structures brought those anions together, or moved one towards the empty site. The most promising new structures, if any, were also relaxed in r²SCAN+rVV10, and count where it finds them clearly lower. A still lower one isn't ruled out.", "These further numbers aren't settled. The distortion that traps the hole costs 0.85 eV, so that its light would peak at 1.76 eV.", "With the Fermi level at the valence-band top, the formation energy is 7.50 eV at a charge of −2. By these runs that charge is never stable.", "O₂ is taken as no richer than at 1000 K and 1 bar, and all else is at 0 K. With the Fermi level less than 0.98 eV below the conduction-band bottom its energy is below zero, so it would form until it had pushed the Fermi level back."]}, "run_times": {"this_property": ["Our DFT code, r²SCAN single point, 2 runs (60 atoms): 13 s (12 k-points) and 39 s (60 k-points) on 16 vCPUs (AMD EPYC).", "Our DFT code, r²SCAN single point with band energies, 4 runs (60 atoms): from 28 s (30 k-points, bands at 4 k-points) to 42 s (12 k-points, bands at 46 k-points) on 16 vCPUs (AMD EPYC), summing to 2.3 min.", "Our DFT code, HSE06 single point with band energies (60 atoms, 8 k-points, bands at 1 k-point): 6.3 min on 32 vCPUs (AMD EPYC).", "Our DFT code, r²SCAN DFPT Γ-point phonons, permittivity and Born charges with their ground state (60 atoms, 12 k-points, further k-points of its own for the field's response): 9.2 min on 16 vCPUs (AMD EPYC).", "pydefect, finite-size charge corrections, 61 runs: 2 to 11 s each on 4 vCPUs, summing to 3.0 min.", "Its runs, timed or not, include those on the perfect crystal, and any on an element, but not those behind its hull of competing phases."]}}